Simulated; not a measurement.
{"formula": "V2OF5", "space_group": "P1", "property": "electric field gradients and quadrupole couplings", "method": {"name": "r²SCAN+U (U = 1 eV on V)", "program": "dft", "known_error": "In our tests on 74 crystals, none a known magnet or with a U, 83 quadrupole couplings lay typically 10% from the measured ones, but small ones can be far off, and in four salts with nearly degenerate d orbitals Fe's Mössbauer splittings were mostly 1.6 to 3 times too large."}, "notes": ["The gradients are for atoms at rest. Vzz is the tensor's principal value of largest size. A coupling is the size of eQVzz/h, for the isotope's tabulated quadrupole moment Q (Stone, IAEA, INDC(NDS)-0833, 2021). A site's number counts its element's sites in the structure's order.", "The gradients are those of the magnetic state, whose order, uneven filling of the orbitals or slight distortion can give a site a gradient or an asymmetry that the structure's symmetry forbids. Where it makes a site's atoms differ, the largest is given. An NQR line leaves out the hyperfine field of that order, which would split it.", "The remaining notes are on the crystal's structure and ground state.", "In our tests on five chlorides and bromides, the gap in r²SCAN with a U was up to 1.5 eV too narrow. We have tested no fluoride, whose gap may be several eV too narrow.", "r²SCAN+U can choose the wrong magnetic order, or give one to a crystal that really has none."], "caution": "Some of these results are doubtful; see the notes after them.", "values": {"sites": {"V1": {"Vzz_1e21_V_per_m2": -10.7, "asymmetry": 0.04, "Vzz_axis": "towards a neighbouring F", "isotope": "51V", "quadrupole_coupling_size_MHz": 13.4, "highest_NQR_line_MHz": 2.88}, "V2": {"Vzz_1e21_V_per_m2": 1.01, "asymmetry": 0.92, "Vzz_axis": "at 23° to its shortest bond (to O)", "isotope": "51V", "quadrupole_coupling_size_MHz": 1.27, "highest_NQR_line_MHz": 0.247}, "V3": {"Vzz_1e21_V_per_m2": -0.63, "asymmetry": 0.79, "Vzz_axis": "at 78° to its shortest bond (to O)", "isotope": "51V", "quadrupole_coupling_size_MHz": 0.793, "highest_NQR_line_MHz": 0.159}, "V4": {"Vzz_1e21_V_per_m2": -11.0, "asymmetry": 0.16, "Vzz_axis": "at 85° to its shortest bond (to F)", "isotope": "51V", "quadrupole_coupling_size_MHz": 13.8, "highest_NQR_line_MHz": 2.96}, "V5": {"Vzz_1e21_V_per_m2": 1.56, "asymmetry": 0.16, "Vzz_axis": "at 87° to its shortest bond (to O)", "isotope": "51V", "quadrupole_coupling_size_MHz": 1.97, "highest_NQR_line_MHz": 0.42}, "V6": {"Vzz_1e21_V_per_m2": -0.92, "asymmetry": 0.63, "Vzz_axis": "at 83° to its shortest bond (to O)", "isotope": "51V", "quadrupole_coupling_size_MHz": 1.16, "highest_NQR_line_MHz": 0.238}, "V7": {"Vzz_1e21_V_per_m2": 7.77, "asymmetry": 0.5, "Vzz_axis": "at 62° to its shortest bond (to O)", "isotope": "51V", "quadrupole_coupling_size_MHz": 9.77, "highest_NQR_line_MHz": 2.04}, "V8": {"Vzz_1e21_V_per_m2": -10.6, "asymmetry": 0.11, "Vzz_axis": "along its bonds to F and O", "isotope": "51V", "quadrupole_coupling_size_MHz": 13.3, "highest_NQR_line_MHz": 2.85}, "O1": {"Vzz_1e21_V_per_m2": -0.49, "asymmetry": 0.84, "isotope": "17O", "quadrupole_coupling_size_MHz": 0.303, "highest_NQR_line_MHz": 0.082}, "O2": {"Vzz_1e21_V_per_m2": -0.7, "asymmetry": 0.53, "isotope": "17O", "quadrupole_coupling_size_MHz": 0.435, "highest_NQR_line_MHz": 0.124}, "O3": {"Vzz_1e21_V_per_m2": -0.83, "asymmetry": 0.72, "isotope": "17O", "quadrupole_coupling_size_MHz": 0.514, "highest_NQR_line_MHz": 0.142}, "O4": {"Vzz_1e21_V_per_m2": -0.72, "asymmetry": 0.77, "isotope": "17O", "quadrupole_coupling_size_MHz": 0.447, "highest_NQR_line_MHz": 0.123}, "F1": {"Vzz_1e21_V_per_m2": 10.8, "asymmetry": 0.13}, "F2": {"Vzz_1e21_V_per_m2": 11.2, "asymmetry": 0.31}, "F3": {"Vzz_1e21_V_per_m2": 10.7, "asymmetry": 0.16}, "F4": {"Vzz_1e21_V_per_m2": 10.8, "asymmetry": 0.31}, "F5": {"Vzz_1e21_V_per_m2": 11.0, "asymmetry": 0.16}, "F6": {"Vzz_1e21_V_per_m2": 10.3, "asymmetry": 0.16}, "F7": {"Vzz_1e21_V_per_m2": 11.0, "asymmetry": 0.05}, "F8": {"Vzz_1e21_V_per_m2": 10.9, "asymmetry": 0.29}, "F9": {"Vzz_1e21_V_per_m2": 10.9, "asymmetry": 0.04}, "F10": {"Vzz_1e21_V_per_m2": 9.54, "asymmetry": 0.1}, "F11": {"Vzz_1e21_V_per_m2": 10.8, "asymmetry": 0.13}, "F12": {"Vzz_1e21_V_per_m2": 11.8, "asymmetry": 0.27}, "F13": {"Vzz_1e21_V_per_m2": 11.4, "asymmetry": 0.32}, "F14": {"Vzz_1e21_V_per_m2": 10.8, "asymmetry": 0.08}, "F15": {"Vzz_1e21_V_per_m2": 10.7, "asymmetry": 0.32}, "F16": {"Vzz_1e21_V_per_m2": 11.0, "asymmetry": 0.2}, "F17": {"Vzz_1e21_V_per_m2": 12.0, "asymmetry": 0.27}, "F18": {"Vzz_1e21_V_per_m2": 10.2, "asymmetry": 0.22}, "F19": {"Vzz_1e21_V_per_m2": 9.39, "asymmetry": 0.24}, "F20": {"Vzz_1e21_V_per_m2": 10.3, "asymmetry": 0.29}}}, "structure": {"cell": {"a": 5.147, "b": 5.322, "c": 16.953, "alpha": 88.31, "beta": 81.4, "gamma": 61.01}, "sites": [["V", "1a", 0, 0, 0], ["V", "1a", -0.0059, 0.4703, 0.5022], ["V", "1a", 0.2274, 0.4091, 0.12], ["V", "1a", 0.2415, 0.8772, 0.6216], ["V", "1a", 0.4966, 0.2289, 0.7524], ["V", "1a", 0.4992, 0.7697, 0.256], ["V", "1a", 0.7437, 0.6389, 0.8707], ["V", "1a", 0.7411, 0.1187, 0.3726], ["O", "1a", 0.0355, 0.1976, 0.5564], ["O", "1a", 0.0491, 0.6809, 0.065], ["O", "1a", 0.533, 0.9568, 0.8089], ["O", "1a", 0.5633, 0.9164, 0.3294], ["F", "1a", 0.0698, 0.1679, 0.0866], ["F", "1a", 0.0575, 0.6735, 0.586], ["F", "1a", 0.0668, 0.4656, 0.7806], ["F", "1a", 0.0634, 0.9579, 0.2844], ["F", "1a", 0.4216, 0.3052, 0.4611], ["F", "1a", 0.4271, 0.7972, 0.9614], ["F", "1a", 0.4316, 0.5746, 0.1664], ["F", "1a", 0.4286, 0.0809, 0.6583], ["F", "1a", 0.4641, 0.057, 0.1806], ["F", "1a", 0.4713, 0.5474, 0.6857], ["F", "1a", 0.5129, 0.4393, 0.3117], ["F", "1a", 0.5547, 0.4326, 0.8354], ["F", "1a", 0.5774, 0.2124, 0.0358], ["F", "1a", 0.5638, 0.7118, 0.5328], ["F", "1a", 0.9296, 0.3418, 0.4069], ["F", "1a", 0.926, 0.046, 0.7111], ["F", "1a", 0.9231, 0.5279, 0.2133], ["F", "1a", 0.9326, 0.8416, 0.9102], ["F", "1a", 0.9592, 0.8139, 0.4383], ["F", "1a", 0.9745, 0.3223, 0.9334]], "relaxed_in": "r²SCAN+U (U = 1 eV on V)", "starting_structure": "a calculated one from the Materials Project"}, "ground_state": {"method": "r²SCAN+U", "program": "dft", "energy_above_hull_meV_per_atom": 1, "magnetic_order": "ferromagnetic", "kind_of_order_is_decided_in_this_method": false}, "notes_on_the_results": {"notes": ["By Löwdin's projections, V1's d orbitals hold 3.06 electrons, and dxy + dx²−y² − (dxz + dyz)/2 − dz² is −0.71, with z along the axis of Vzz; V4's d orbitals hold 3.05 electrons, and dxy + dx²−y² − (dxz + dyz)/2 − dz² is −0.71, with z along the axis of Vzz; V8's d orbitals hold 3.06 electrons, and dxy + dx²−y² − (dxz + dyz)/2 − dz² is −0.73, with z along the axis of Vzz. These counts move charge from anions to cations, so they compare only between sites with like neighbours, and to about 0.03 electron. A positive imbalance makes Vzz more positive, but uneven p orbitals, which aren't counted, often outweigh it.", "Where the asymmetry is near 1, Vzz's sign and axis say little.", "The remaining notes are on the crystal's structure and ground state.", "The magnetic order is undecided, since the lowest states are too close to rank with confidence.", "The electrons with a U may settle in several states, and this is the lowest that a search found in this cell."]}, "run_times": {"this_property": ["r²SCAN+U single point with electric field gradients (32 atoms, 112 k-points, spin-polarised): 1.9 min on 16 vCPUs (AMD EPYC).", "r²SCAN+U single point (32 atoms, 112 k-points, spin-polarised): 7.5 min on 16 vCPUs (Intel Xeon).", "Together these used 2.5 vCPU-hours."]}}